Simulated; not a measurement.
{"formula": "Cs3Bi2Br9", "space_group": "P-3m1", "property": "point defect", "of": {"defect": "Cs on Bi's site"}, "method": {"name": "r²SCAN+rVV10 supercell at one k-point, searched from several starting structures in PBEsol, corrected for its size, and set against HSE06's band edges", "program": "VASP 6.6.1, with our DFT code for the band edges and the permittivity, and pydefect 0.10.1 for the correction"}, "notes": ["Only the nearest neighbours are listed, so longer bonds may be left out.", "The remaining notes are on the crystal's structure and ground state.", "Without spin–orbit coupling, the gap in r²SCAN+rVV10 of a compound of Pb, Bi or Po can be far wider than the real one, as it is in PbTe and Bi₂Te₃.", "With spin–orbit coupling a gap in r²SCAN+rVV10 is usually too narrow, so it needn't be nearer the real one than the gap without."], "caution": "Some of these results are doubtful; see the notes after them.", "values": {"stable_charges": null, "transition_levels": null, "formation_energy_with_fermi_level_at_valence_band_top_eV": null, "formation_energy_with_fermi_level_in_mid_gap_eV": null}, "structure": {"cell": {"a": 7.896, "c": 9.798}, "sites": [["Cs", "1a", 0, 0, 0], ["Cs", "2d", "1/3", "2/3", 0.336], ["Bi", "2d", "1/3", "2/3", 0.8068], ["Br", "3e", 0.5, 0, 0], ["Br", "6i", 0.1638, 0.8362, 0.6593]], "relaxed_in": "r²SCAN+rVV10", "starting_structure": "a measured one from the Crystallography Open Database"}, "ground_state": {"method": "r²SCAN+rVV10", "program": "our DFT code", "energy_above_hull_meV_per_atom": 0, "magnetic_order": "none"}, "notes_on_the_results": {"notes": ["Charges from 0 to −2 were calculated, in a supercell of 56 atoms whose images lie 9.8 Å apart. There, at one mean-value k-point, away from Γ, VASP relaxed eight defect structures with PBEsol, and then, with r²SCAN+rVV10, the best at each charge that the defect held. A relaxation stops, often at its first step in the second functional, once it is predicted to gain under 4 meV more in the first or 8 meV in the second, and that gain is counted. One that runs out of steps may have up to 50 meV left. The size correction (after Kumagai and Oba) uses a static permittivity taken as 9.5 to 9.7 by axis. In our DFT code's perturbation theory with r²SCAN a polar vibration is too near zero in frequency to fix the permittivity, and that vibration is taken as real and very soft.", "The band edges are HSE06's, by our DFT code, 3.1 eV apart. Aligned by the mean electrostatic potential, HSE06's valence-band top lies 0.24 eV below r²SCAN+rVV10's, and its conduction-band bottom 0.14 eV above r²SCAN+rVV10's, whose gap is 2.75 eV with the supercell's settings. These values leave out spin–orbit coupling, which narrows the ground state's gap by 0.85 eV. Unless it is said below, a deep level stays put while those edges move, so its depth changes by that edge's shift.", "The defect's levels aren't settled, since at a charge of 0 the whole cell rearranged. Started from the same rearrangement, the perfect supercell gains nothing that matters in PBEsol, so the rearrangement is the defect's own, and reaches too far for this cell.", "The study goes on without counting those runs of the defect, so none of the numbers below is settled. That leaves no calculated state at a charge of 0, though one there may be stable. It may lie far lower, so any formation energy below may be far too high, and any charge beyond those that were calculated is a guess. As the Fermi level rises through the gap, the defect's charge goes from 0 to −1, then −2. (0/−1) isn't settled: at a charge of 0, a state that holds its hole may be missing. (−1/−2) lies 0.85 eV above the valence-band top and 2.28 eV below the conduction-band bottom. It isn't known whether the defect can turn positive.", "At a charge of −2, it has 6 Br at 3.20 to 3.29 Å, where Bi had 6 Br at 2.73 to 2.96 Å. At a charge of −1, with one unpaired electron and 49% of the atoms' spin on three Br, it has 6 Br at 3.17 to 3.29 Å, where Bi had 6 Br at 2.73 to 2.96 Å.", "Formation energy, not settled: 3.28 eV with the Fermi level in mid-gap (5.39 eV or less at the valence-band top and 0.15 eV at the conduction-band bottom), under the conditions of growth that favour the defect most, with chemical potentials, counted from the elements at 0 K, of −3.16 eV for Cs and −0.36 eV for Bi, in equilibrium with Br₂ gas at 1000 K and 1 bar and solid Cs₃BiBr₆ from OQMD. Under the conditions that favour it least, it costs 0.58 eV more.", "At a charge of −1 the defect can capture an electron from the conduction-band bottom, which frees 2.28 eV. Its luminescence isn't settled, since its levels aren't, so these numbers are only for information. The atoms then move, by 5.4 amu^½ Å in mass-weighted distance, and give 0.30 eV to phonons, so the emission peaks at 1.98 eV. Of that relaxation, 0.19 eV is the correction for the cell's size, mostly for the ions' polarisation beyond it. The motion and its forces are only those within the cell. By the forces that set off that motion, the phonons' mean energy is 10 meV, and so the Huang–Rhys factor is 30. That makes the band 0.13 eV wide at half its height in the cold, and 0.30 eV at 300 K. The two states' parabolas cross 3.2 eV up, which is the classical barrier to capture without light. Any error in HSE06's gap passes into these energies.", "At a charge of 0 at least one starting structure didn't settle, or rearranged the whole cell, and is left out. Not every starting structure settled in the search for a distortion that traps a hole at a charge of −2, so a lower state at a charge of −1 may have been missed.", "These further numbers aren't settled. A state at a charge of 0 isn't counted, since the whole cell rearranged. If it is counted, then by r²SCAN+rVV10's own states, at 0, −1 and −2, (0/−2) lies 1.05 eV above the valence-band top, and the metastable (0/−1) lies 1.25 eV above the valence-band top. At a charge of −1 the search for a trapped hole found one that is bound by 1.95 eV, but its atoms hadn't come to rest. The distortion that traps the hole costs 1.07 eV, so that its light would peak at 0.11 eV.", "Another form of this crystal is 4 meV per atom lower, so this one may be unstable to a distortion that this supercell can't hold."], "on_the_method": {"known_error": "This sort of defect wasn't checked systematically, but donors' levels deeper than 0.1 eV were 0.4 eV from measured ones on average, and anion vacancies' 0.6 eV; formation energies were 0.5 eV off for Schottky and Frenkel pairs, nearly all in halides, and a like calculation of neutral oxygen vacancies was 0.8 eV off."}}, "run_times": {"this_property": ["Our DFT code, r²SCAN single point, 2 runs (14 atoms): 8 s (18 k-points) and 23 s (100 k-points) on 4 vCPUs (AMD EPYC).", "Our DFT code, r²SCAN single point with band energies (14 atoms, 18 k-points, bands at 45 k-points): 11 s on 16 vCPUs (AMD EPYC).", "Our DFT code, r²SCAN single point with band energies (14 atoms, 18 k-points, bands at 15 k-points): 18 s on 4 vCPUs (AMD EPYC).", "Our DFT code, HSE06 single point with band energies (14 atoms, 18 k-points, bands at 2 k-points): 85 s on 16 vCPUs (Intel Xeon).", "Our DFT code, r²SCAN single point with band energies (14 atoms, 36 k-points, bands at 4 k-points): 14 s on 4 vCPUs (Intel Xeon).", "Our DFT code, r²SCAN DFPT Γ-point phonons, permittivity and Born charges with their ground state (14 atoms, 36 k-points, further k-points of its own for the field's response): 56 s on 16 vCPUs (Intel Xeon).", "pydefect, finite-size charge corrections, 16 runs: 2 to 5 s each on 4 vCPUs (AMD EPYC), summing to 42 s.", "Its runs, timed or not, include those on the perfect crystal, and any on an element, but not those behind its hull of competing phases."]}}